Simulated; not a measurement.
{"formula": "Ba2Ti4O9F2", "space_group": "C2/m", "property": "band gap under pressure", "method": {"name": "r²SCAN, from cells of slightly less and more volume with the shape and atoms relaxed, at 0 K", "program": "dft", "known_error": "In our tests of r²SCAN on nine mostly stiff crystals without moments, the gap's dE/d ln V was on average 1.0 eV from the measured one and its dE/dP 7 meV per GPa, though a soft crystal's error per GPa can be many times that."}, "notes": ["The remaining notes are on the crystal's structure and ground state.", "The gap in r²SCAN is typically 20 to 30% too narrow, by our tests."], "caution": "Some of these results are doubtful; see the notes after them.", "structure": {"cell": {"a": 14.779, "b": 3.906, "c": 10.372, "beta": 133.64}, "sites": [["Ba", "4i", 0.4267, 0, 0.1461], ["Ti", "4i", 0.1182, 0, 0.5467], ["Ti", "4i", 0.1665, 0, 0.2333], ["O", "2a", 0, 0, 0], ["O", "4i", 0.0618, 0, 0.6602], ["O", "4i", 0.1194, 0, 0.35], ["O", "4i", 0.3045, 0, 0.7565], ["O", "4i", 0.3536, 0, 0.4359], ["F", "4i", 0.2154, 0, 0.0759]], "relaxed_in": "r²SCAN", "starting_structure": "a guess, made by putting other elements into another crystal's structure, and relaxing or resizing it with learned potentials"}, "values": {"gap_slope_with_pressure_meV_per_GPa": null, "gap_slope_with_log_volume_eV": null, "least_direct_gap_slope_with_log_volume_eV": -1.57, "hydrostatic_bulk_modulus_GPa": 133}, "ground_state": {"method": "r²SCAN", "program": "dft", "energy_above_hull_meV_per_atom": 2, "band_gap_eV": 2.92, "magnetic_order": "none"}, "notes_on_the_results": {"notes": ["With 2% less and more volume (steps of 0.02 in ln V), and the shape and atoms relaxed, the pressure changes by +2.78 and −2.53 GPa, which is a bulk modulus of 133 GPa. Each 1% of volume changes a by 0.36%, b by 0.17% and c by 0.46%, and the angles too.", "The r²SCAN gap changes by 0 meV when squeezed and by −10 meV when stretched. Those make no single slope. The squeezed side alone gives a dE/d ln V of −0.01 eV and the stretched side −0.50, and neither counts as a result.", "The least direct gap changes by +30 meV when squeezed and by −33 meV when stretched, so its dE/d ln V is −1.57 eV and its dE/dP is 11.9 meV per GPa."]}, "run_times": {"this_property": ["r²SCAN relaxation in a fixed cell, 7 runs (17 atoms, 180 k-points): from 17 s (4 steps) to 28 s (6 steps) on 16 vCPUs (AMD EPYC), summing to 2.6 min.", "r²SCAN single point with band energies, 3 runs (17 atoms, 48 k-points, bands at 61 k-points): 7 to 10 s each on 16 vCPUs (AMD EPYC), summing to 26 s.", "Together these used 49 vCPU-minutes."]}}